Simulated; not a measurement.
{"series": "Al(C2H5)3F* → Al(C2H5)3* + F*, on the clean faces of conductors", "what_changes": "the face", "about": "These values are gathered from the members' own records, and the series may have further members that aren't given here. A pair of members is compared in the methods that have both. The methods disagree on it if two put it in opposite orders, each by more than any stated margin, and it's otherwise too close to tell if one is within that margin. Signs are counted likewise. A percentage is null where the mean size is within the margin. Agreement between methods doesn't show that they're right.", "quantities": [{"quantity": "the reaction's energy, in eV", "methods_and_checks": ["Plane-wave PAW DFT. rev-vdW-DF2 made the structures and vibrations, from starts that learned potentials proposed, and r²SCAN+rVV10, optB88-vdW and RPBE are single points on those structures. optB88-vdW is close kin to rev-vdW-DF2, so their agreement shows little, and RPBE has no dispersion, so it binds large fragments too weakly. A star marks what is adsorbed. Each fragment is alone in its cell on a clean face, where a film that grows is crowded and rough. Energies are electronic, with no zero-point energy unless they say so. Against 9 binding energies of H, O and small molecules on Ru, Rh and Ir, derived from measurements, the mean absolute error was 0.33 eV (29% of the mean size) in rev-vdW-DF2, 0.49 (43%) in r²SCAN+rVV10, 0.33 (29%) in optB88-vdW and 0.29 (25%) in RPBE. In rev-vdW-DF2, all of them were too strong. RPBE's error is mostly that of NH₃ and two alkanes, which it binds too weakly or not at all. In rev-vdW-DF2, 7 differences between them of over 0.2 eV (0.61 on average) were 25% off, and 100% had the right sign. So rev-vdW-DF2 missed our pass mark (0.2 eV and 25%, with differences under 50% off and 85% right in sign). Trends between faces are barely tested. No measured case had a halogen, a precursor or a large ligand, or was on Mo or a compound. In all 26 whole reactions that were checked against tabulated enthalpies (of metal halides, carbonyls and RuO₄), all four methods put the way from the gaseous precursor to the film too far uphill, by a mean 1.6 to 1.9 eV a molecule (47% to 57% of the mean size). Their spread doesn't show this error, and how it's shared among the steps is unknown."], "members": [{"member": "Al₃Ta(110)", "rev-vdW-DF2": 0.08, "r²SCAN+rVV10": 0.0, "optB88-vdW": 0.26, "RPBE": 0.45}, {"member": "D0₂₃-ZrAl₃(110)", "rev-vdW-DF2": -0.05, "r²SCAN+rVV10": -0.09, "optB88-vdW": 0.15, "RPBE": 0.33}, {"member": "IrAl(110)", "note": "Al(C2H5)3* is 0.10 eV higher in rev-vdW-DF2 in the lowest pose found with no bond past the usual limit.", "rev-vdW-DF2": 0.64, "r²SCAN+rVV10": 0.93, "optB88-vdW": 0.49, "RPBE": 0.18}, {"member": "RhAl(110)", "note": "Al(C2H5)3F* is 0.16 eV higher in rev-vdW-DF2 in the lowest pose found with no bond past the usual limit.", "rev-vdW-DF2": 0.52, "r²SCAN+rVV10": 0.75, "optB88-vdW": 0.38, "RPBE": 0.11}, {"member": "RuAl(100)", "rev-vdW-DF2": 0.06, "r²SCAN+rVV10": 0.05, "optB88-vdW": 0.19, "RPBE": 0.29}, {"member": "RuAl(110)", "rev-vdW-DF2": 0.26, "r²SCAN+rVV10": 0.36, "optB88-vdW": 0.18, "RPBE": 0.15}, {"member": "γ-TiAl(110)", "rev-vdW-DF2": 0.3, "r²SCAN+rVV10": 0.25, "RPBE": 0.69}]}, {"quantity": "the barrier, as the rise from the reactants to the highest of them, the top and the products, in eV"}]}